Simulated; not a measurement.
{"formula": "Li2Cr(AsO4)(CO3)", "space_group": "P2_1/m", "property": "refractive index and optical absorption", "method": {"name": "r²SCAN+U by independent particles, moved to HSE06's gap, without excitons, local fields, phonons or spin–orbit coupling", "program": "dft", "known_error": "We have no test on magnets, and in our tests on 54 other crystals with direct gaps over 1.2 eV, it missed the refractive index measured below the gap by 3% on average."}, "notes": ["In a magnet one shift for all transitions is crude, and those within an ion's own shell, which colour many such crystals, are missing.", "The onsets share the error of HSE06's gap. In our tests on 44 magnetic insulators of 3d metals, HSE06 missed the measured gap, mostly an edge of absorption, by 0.7 eV on average, and was usually too wide.", "The remaining notes are on the crystal's structure and ground state.", "In our tests on oxides, the gap in r²SCAN with a U missed measured ones by 0.5 eV on average, and was about as often too wide as too narrow.", "r²SCAN+U can choose the wrong magnetic order, or give one to a crystal that really has none."], "values": {"refractive_index_at_long_wavelengths": 1.71, "electronic_permittivity": 2.91, "refractive_index_at_589_nm": 1.73, "refractive_index_at_589_nm_by_polarisation": {"along b": 1.67, "nearly perpendicular to the bc plane": 1.72, "at 5° from c": 1.79}, "birefringence_at_long_wavelengths": 0.111, "birefringence_at_589_nm": 0.118, "abbe_number": 44, "onset_of_direct_absorption_at_1_per_μm_eV": 5.1, "onset_above_band_gap_eV": 0.19, "onset_of_direct_absorption_at_10_per_μm_eV": 5.78, "direct_absorption_at_589_nm_per_μm": 0, "efficiency_of_an_ideal_solar_cell_0.5_μm_thick_by_direct_absorption_percent": 0.0}, "structure": {"cell": {"a": 5.036, "b": 6.48, "c": 8.442, "beta": 93.65}, "sites": [["Li", "4f", 0.2168, 0.0069, 0.2842], ["Cr", "2e", 0.7933, 0.25, 0.1669], ["C", "2e", 0.7239, 0.25, 0.4478], ["As", "2e", 0.2805, 0.25, 0.9183], ["O", "2e", 0.1613, 0.25, 0.1014], ["O", "2e", 0.5276, 0.25, 0.3384], ["O", "2e", 0.6164, 0.25, 0.9492], ["O", "2e", 0.6913, 0.25, 0.5934], ["O", "2e", 0.9577, 0.25, 0.3893], ["O", "4f", 0.171, 0.0477, 0.8098]], "relaxed_in": "r²SCAN+U (U = 1 eV on Cr)", "starting_structure": "a calculated one from the Materials Project"}, "ground_state": {"method": "r²SCAN+U", "program": "dft", "energy_above_hull_meV_per_atom": 43, "magnetic_order": "antiferromagnetic"}, "notes_on_the_results": {"notes": ["Every transition is moved up by 1.53 eV, which makes the least direct gap 4.91 eV, as in HSE06. That is also its band gap.", "The transition across r²SCAN+U's least direct gap is forbidden or nearly so: its Kane energy 2|p|²/m is under 0.01 eV. The first transition at that point whose mean Kane energy is 1 eV or more lies 1.35 eV higher.", "Some polarisation reaches 1 per μm at 5.07 eV, and at 5.42 eV all of them do, a spread of 0.35 eV. The first polarisation lies along b and the last at 6° from a, 90° apart. In between, the strongest absorption falls back to 1.1 per μm, at 5.27 eV.", "Up to 12 eV, the mean ε₂, smoothed by 0.1 eV, has peaks of 2.1 at 6.3 eV, 3.0 at 7.7 eV and 3.4 at 9.5 eV.", "The remaining notes are on the crystal's structure and ground state.", "In rougher runs, whose k-points may differ, another magnetic order lies level with the one that is given, and has a gap in r²SCAN+U that is about 0.3 eV wider."]}, "run_times": {"this_property": ["HSE06 single point with band energies (48 atoms, 12 k-points, bands at 4 k-points, spin-polarised): 1.7 min on 16 vCPUs (Intel Xeon).", "r²SCAN+U single point with independent-particle optics (48 atoms, 72 k-points, 308 bands, k·p interpolation between the k-points, spin-polarised): 4.8 min on 16 vCPUs (Intel Xeon).", "r²SCAN+U single point with independent-particle optics (48 atoms, 72 k-points, 1 k-point for the optics, 90 empty bands, spin-polarised): 3.8 min on 16 vCPUs (Intel Xeon).", "Together these used 2.7 vCPU-hours."]}}